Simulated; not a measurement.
{"formula": "K3AlAs2", "space_group": "P-1", "property": "relaxed structure and formation energy", "method": {"name": "r²SCAN+rVV10", "program": "dft"}, "notes": ["A learned potential took the relaxation's first steps, and DFT finished it. No distortion of lower symmetry was looked for, except any that an order of spins or orbitals brings, so the crystal may be unstable against one.", "The hull is built from a list of measured and predicted phases of these elements, in the same method. Most of those were relaxed by a learned potential and then loosely by DFT, which in a few left the potential's cell as it was.", "A label such as K1 counts that element's sites, in the structure's order.", "The formation energy is relative to bcc K, fcc Al and grey As."], "caution": "Some of these results are doubtful; see the notes after them.", "values": {"formation_energy_eV_per_atom": -0.666, "energy_above_hull_meV_per_atom": 0, "cohesive_energy_eV_per_atom": 2.77, "band_gap_eV": 0.83, "gap_is_direct": true, "least_direct_gap_eV": 0.83, "density_g_per_cm3": 2.64, "volume_Å3_per_atom": 30.85, "magnetic_order": "none", "dimensions_of_bonding": 3, "is_polar": false, "nearest_neighbours_Å": {"Al–As": 2.32, "K–As": 3.14, "K–K": 3.16}, "neighbours": {"K1": "4 As at 3.24 to 3.43 Å, 5 K (1 at 3.50 and 4 at 3.96 to 4.14 Å) and 2 Al at 3.70 and 3.82 Å", "K2": "6 As at 3.34 to 3.72 Å, 2 Al at 3.41 and 3.48 Å and 3 K (1 at 3.61, 1 at 3.73 and 1 at 3.74 Å)", "K3": "5 As at 3.30 to 3.99 Å, 8 K at 3.79 to 4.21 Å and 2 Al at 3.80 and 3.91 Å", "K4": "6 K (2 at 3.19 to 3.36 and 4 at 3.89 to 4.22 Å), 4 As (1 at 3.26, 1 at 3.40 and 2 at 3.51 Å) and 3 Al (1 at 3.87, 1 at 3.97 and 1 at 4.02 Å)", "K5": "5 As at 3.39 to 3.93 Å, 3 Al (1 at 3.45, 1 at 3.56 and 1 at 3.94 Å) and 1 K at 3.73 Å [1 more As at 4.67 Å]", "K6": "4 As at 3.21 to 3.38 Å and 3 K (1 at 3.40, 1 at 3.68 and 1 at 3.89 Å) [KAs₄, with angles of 79 to 142°]", "K7": "4 As at 3.31 to 3.61 Å and 1 K at 3.36 Å [KAs₄, with angles of 78 to 120°]", "K8": "4 As at 3.14 to 3.36 Å, 4 K at 3.16 to 3.81 Å and 1 Al at 3.74 Å", "K9": "4 As at 3.26 to 3.58 Å, 3 Al (1 at 3.57, 1 at 3.61 and 1 at 3.88 Å) and 6 K at 3.78 to 4.21 Å", "K10": "5 K at 3.27 to 3.81 Å, 5 As at 3.50 to 3.74 Å and 2 Al at 3.68 and 3.83 Å [1 more As at 3.99 Å]", "K11": "4 As at 3.28 to 3.44 Å and 1 K at 3.48 Å [KAs₄, with angles of 78 to 136°]", "K12": "5 K at 3.16 to 3.96 Å, 6 As at 3.25 to 3.56 Å and 3 Al (1 at 3.34, 1 at 3.38 and 1 at 3.63 Å)", "Al1": "3 As (1 at 2.32, 1 at 2.40 and 1 at 2.45 Å) [AlAs₃ trigonal plane]", "Al2": "4 As (2 at 2.51, 1 at 2.52 and 1 at 2.53 Å), 2 Al at 3.11 and 3.27 Å and 3 K (1 at 3.41, 1 at 3.48 and 1 at 3.68 Å) [AlAs₄ tetrahedron, angles 99 to 116°]", "Al3": "4 As (1 at 2.51, 2 at 2.53 and 1 at 2.58 Å), 2 Al at 3.11 and 3.41 Å and 7 K at 3.34 to 3.93 Å [AlAs₄ tetrahedron, angles 96 to 116°]", "Al4": "3 As (1 at 2.34 and 2 at 2.45 Å), 1 Al at 2.97 Å and 6 K at 3.45 to 3.97 Å [AlAs₃ trigonal plane]", "As1, As4, As5, As7 and As8": "2 Al at 2.45 to 2.58 Å (75 to 84° apart) and 7 K at 3.14 to 3.93 Å", "As2": "1 Al at 2.32 Å and 7 K at 3.21 to 3.74 Å", "As3": "2 Al at 2.40 and 2.45 Å (75° apart) and 6 K at 3.25 to 3.75 Å", "As6": "1 Al at 2.34 Å and 7 K (6 at 3.26 to 3.56 and 1 at 3.99 Å)"}, "lowest_mixture_of_other_formulas": [{"formula": "K6AlAs3", "space_group": "P2_1/m", "share_of_atoms": 0.556, "formation_energy_eV_per_atom": -0.611, "structure_is_by_analogy": true}, {"formula": "K3Al2As3", "space_group": "P2_1/m", "share_of_atoms": 0.444, "formation_energy_eV_per_atom": -0.722, "structure_is_from": "the Materials Project"}], "energy_above_that_mixture_meV_per_atom": -6}, "measured": ["Measured at an unlisted temperature: a = 9.062 Å, b = 12.164 Å, c = 15.565 Å, α = 96.83°, β = 106.89° and γ = 108.37° (Zeitschrift für Kristallographie 193, 299, 1990; COD 8104374). The relaxed volume is 2.3% smaller. In the measured cell, the relaxed fractional coordinates put every atom within 0.11 Å of its measured place.", "Measured: volume 31.57 Å³/atom (diffraction)."], "structure": {"cell": {"a": 8.983, "b": 12.05, "c": 15.443, "alpha": 96.96, "beta": 106.77, "gamma": 108}, "sites": [["K", "2i", 0.0122, 0.2611, 0.317], ["K", "2i", 0.0182, 0.101, 0.6941], ["K", "2i", 0.0698, 0.3923, 0.5897], ["K", "2i", 0.1531, 0.5812, 0.9757], ["K", "2i", 0.1701, 0.0747, 0.1562], ["K", "2i", 0.2157, 0.5809, 0.257], ["K", "2i", 0.3061, 0.8743, 0.9796], ["K", "2i", 0.3323, 0.7443, 0.6179], ["K", "2i", 0.3847, 0.3994, 0.8519], ["K", "2i", 0.3994, 0.8793, 0.4155], ["K", "2i", 0.4198, 0.0698, 0.7543], ["K", "2i", 0.4643, 0.4178, 0.3086], ["Al", "2i", 0.0867, 0.2318, 0.9468], ["Al", "2i", 0.1683, 0.1109, 0.5098], ["Al", "2i", 0.4173, 0.3559, 0.5088], ["Al", "2i", 0.4287, 0.2815, 0.0771], ["As", "2i", 0.1337, 0.9061, 0.54], ["As", "2i", 0.172, 0.7942, 0.1586], ["As", "2i", 0.2269, 0.373, 0.0948], ["As", "2i", 0.2775, 0.1284, 0.9315], ["As", "2i", 0.2852, 0.5112, 0.4614], ["As", "2i", 0.3023, 0.6635, 0.8147], ["As", "2i", 0.3071, 0.1582, 0.3916], ["As", "2i", 0.3661, 0.2797, 0.646]], "relaxed_in": "r²SCAN+rVV10", "before_relaxation": {"source": "a measured one from the Crystallography Open Database", "space_group": "P-1", "cell": {"a": 9.062, "b": 12.164, "c": 15.565, "alpha": 96.83, "beta": 106.89, "gamma": 108.37}, "sites": [["K", "2i", 0.0105, 0.2593, 0.3169], ["K", "2i", 0.0167, 0.1005, 0.6931], ["K", "2i", 0.0683, 0.3924, 0.5866], ["K", "2i", 0.1566, 0.5822, 0.9784], ["K", "2i", 0.1784, 0.0735, 0.1592], ["K", "2i", 0.2113, 0.5768, 0.2545], ["K", "2i", 0.2935, 0.8711, 0.9756], ["K", "2i", 0.3338, 0.7473, 0.6166], ["K", "2i", 0.3785, 0.4009, 0.8506], ["K", "2i", 0.4024, 0.8776, 0.4153], ["K", "2i", 0.42, 0.0733, 0.7568], ["K", "2i", 0.4639, 0.417, 0.3081], ["Al", "2i", 0.0878, 0.2315, 0.9458], ["Al", "2i", 0.1663, 0.1113, 0.5097], ["Al", "2i", 0.4153, 0.3576, 0.5089], ["Al", "2i", 0.4285, 0.2801, 0.0768], ["As", "2i", 0.135, 0.9091, 0.5411], ["As", "2i", 0.1677, 0.7918, 0.1598], ["As", "2i", 0.2265, 0.3667, 0.0947], ["As", "2i", 0.2761, 0.1297, 0.9311], ["As", "2i", 0.2865, 0.512, 0.4607], ["As", "2i", 0.3049, 0.6686, 0.8152], ["As", "2i", 0.3058, 0.1609, 0.3934], ["As", "2i", 0.3621, 0.2819, 0.6451]]}}, "notes_on_the_results": {"notes": ["Through their 3 As, Al1 and Al4 each share an edge with 1 Al. Through their 4 As, Al2 and Al3 each share edges with 2 Al. That count leaves out K.", "Another structure of this formula, one built by analogy with a form of Na₃AlAs₂, in space group Ibam, lies 3 meV per atom below the crystal, which counts as a tie, and has nearly the same volume.", "The relaxed crystal is itself among the listed phases, one from the Materials Project, and the Materials Project or the COD lists a sample in its space group.", "No moments survive from a start with parallel spins.", "The band gap is direct, at Γ.", "At its size, the gap in r²SCAN+rVV10 is typically 20 to 40% too narrow, by our tests, and can be under half the real one."], "on_the_method": {"known_error": "On compounds with a large volume per atom in our tests, it missed measured formation enthalpies by 0.06 eV per atom and volumes by 1.7% on average. Its competing phases and elements may have used any of our builds. Put on one zero, their energies agreed within 0.13 meV per atom in nine of ten, but about one magnetic run in fifty ended in another state."}}, "run_times": {"relaxation_and_ground_state": ["The learned potential PET-MAD, first guess at the structure, which DFT may not use (48 atoms): 15 s on 4 vCPUs (AMD EPYC).", "r²SCAN+rVV10 single point, 2 runs (48 atoms): 26 s (8 k-points, spin-polarised) and 30 s (30 k-points) on 16 vCPUs (AMD EPYC).", "r²SCAN+rVV10 relaxation (48 atoms, 18 k-points, 6 steps): 46 s on 16 vCPUs (AMD EPYC).", "r²SCAN+rVV10 single point with band energies, 2 runs (48 atoms, 18 k-points): 29 s (bands at 7 k-points) and 1.7 min (bands at 94 k-points) on 16 vCPUs (AMD EPYC).", "Together these used 63 vCPU-minutes."]}}